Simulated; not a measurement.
{"formula": "HfTiZn6", "space_group": "P-6m2", "property": "optical response and colour of a metal", "method": {"name": "r²SCAN", "program": "dft", "known_error": "In our tests on 21 metals, its reflectance near 633 nm missed the measured one by 4 percentage points in the median, but by 19 to 28 in copper, TiN and AuAl₂, and in an earlier test by 38 in VN."}, "notes": ["The spectrum is that of independent particles, without local fields or spin–orbit coupling. The free electrons' damping isn't calculated, but taken as 0.1 eV. The transitions between bands are smeared by 0.1 eV, and their lifetimes, which would smooth peaks and dips, are left out.", "A reflectance is a flat surface's at normal incidence, and the colour is that of its mirror reflection in daylight. They and ε are means over polarisations. The film is free-standing and has that mean ε, and the sunlight is AM1.5G. The sphere is far smaller than the wavelength, and a value for a range is a mean over photon energy. The dip is the lowest clear local minimum from 390 to 750 nm, and its place is only rough.", "The lowest plasmon is taken as the first energy at which ε₁ rises through zero with an ε₂ under 2, or under 5 if that zero is sharp. The strongest peak of energy loss can lie far higher. Over 8 eV ε₁ often grazes zero, so the plasmon can be many eV wide, and another zero could have counted. Its energy hasn't been tested against measurement."], "structure": {"cell": {"a": 5.683, "c": 4.315}, "sites": [["Hf", "1a", 0, 0, 0], ["Ti", "1d", "1/3", "2/3", 0.5], ["Zn", "3j", 0.5022, 0.4978, 0], ["Zn", "3k", 0.8251, 0.1749, 0.5]], "relaxed_in": "r²SCAN", "starting_structure": "a calculated one from the Alexandria database"}, "values": {"unscreened_plasma_energy_of_free_electrons_eV": 4.01, "least_unscreened_plasma_energy_over_polarisations_eV": 3.84, "polarisation_of_plasmon_and_onset": "none, as they are those of the mean ε", "lowest_plasmon_eV": 15.0, "interband_onset_eV": null, "reflectance_percent": {"450 nm": 50, "550 nm": 49, "633 nm": 53, "650 nm": 54}, "permittivity_at_633_nm": {"ε1": -0.82, "ε2": 18}, "dip_in_reflectance": {"wavelength_nm": 500, "reflectance_percent": 48}, "interband_ε2": {"0.5 eV": 35, "0.75 eV": 37, "1 eV": 41, "1.25 eV": 24, "1.5 eV": 26, "2 eV": 17, "3 eV": 17, "5 eV": 13}, "plasmonic_quality_−ε1/ε2_at_633_nm": 0.05, "colour_CIELAB": {"L*": 76, "a*": 2, "b*": 0, "C*": 3}, "sunlight_absorbed_by_an_opaque_piece_percent": 44, "daylight_through_a_10_nm_film_percent": 27, "width_of_hyperbolic_range_eV": 0.0, "absorption_of_a_small_sphere_in_water_um2_per_um3": {"400 to 700 nm": 14, "700 to 1350 nm": 5.1}, "mean_interband_ε2_from_800_to_2500_nm": 33}, "ground_state": {"method": "r²SCAN", "program": "dft", "energy_above_hull_meV_per_atom": 28, "magnetic_order": "none"}, "notes_on_the_results": {"notes": ["The free electrons' plasma energy is 4.01 eV (4.1 across c and 3.8 along c). The mean ε₁ first rises through zero at 0.72 eV, but with an ε₂ of 41 that is too damped to count as a plasmon. The lowest zero that is sharp, or has little loss, is the plasmon at 15.00 eV.", "Up to 8 eV, the mean ε₂ of the transitions between bands has local peaks of 42 at 0.9 eV and 15 at 5.2 eV. It is already over 1 at 0.3 eV, the lowest energy that is looked at, so no onset is given. A clear window, in which it stays under 1 just above the plasmon, is looked for only where the plasmon lies under 5 eV.", "At 633 nm, by axis, ε is −2.9 + 19i across c and 3.4 + 17i along c. Depending on the polarisation, it reflects 56% across c and 48% along c, a contrast of 8 points.", "Between 0.5 and 5 eV, a small sphere of it in water absorbs with its most prominent peak at 4.06 eV, where its cross-section for each volume is 43 μm² per μm³ and ε is 0.32 + 7.2i for the polarisation that absorbs most. The sphere's plasmon needs ε₁ near −3.5 and a small ε₂.", "From 0.96 eV to 2.53 eV, ε₁ is negative for one polarisation and positive for another, and that is the widest of several such stretches. But to count as hyperbolic it has to be larger in size than ε₂ in both, and no such range is 0.05 eV wide. Within that stretch it comes nearest at 1.22 eV, where ε is −7.1 + 29i across c and 4.9 + 20i along c."]}, "run_times": {"this_property": ["r²SCAN single point with independent-particle optics (8 atoms, 640 k-points, 105 bands, k·p interpolation between the k-points): 84 s on 4 vCPUs (AMD EPYC)."]}}